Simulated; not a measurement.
{"formula": "Zr6BCl14", "space_group": "Cmce", "property": "orbital make-up of the electronic states", "method": {"name": "r²SCAN, with Löwdin's projections of the states", "program": "our DFT code", "known_error": "In our tests on 61 crystals, our DFT code and VASP agreed within 0.05 eV on a centre and 1 point on a share nine times in ten, but another choice of orbitals often changes a share by 10 to 60% of itself, and typically moves a centre by 0.1 eV, or by 0.3 for an early metal's d and 0.7 for a metal's p."}, "notes": ["Our DFT code projects the states on free atoms' orbitals, made orthogonal by Löwdin's method, and our own script averages over energy, so counts and shares are approximate.", "A shell's centre is the mean energy of the middle 80% of its filled states, over all its element's atoms, and its marks are the means around their 10% and 90% points. Its count includes its share of the bonds, so a formally empty shell has one too.", "Energies are from the valence-band top, and states are counted down to −17 eV. A shell may have gaps between its marks, so its centre is a mean and needn't be a level. Weight in a distant band can pull a mark far out, and the centre too.", "The shares of the highest filled and the lowest empty state are means over any states that are degenerate with them. Those within 0.3 eV can differ, since a flatter band nearby can outweigh that state.", "The rest of the states lies in shells that aren't named, such as most elements' outer s, or in no orbital, as between the atoms. Most metals' empty p shells aren't projected on, so their neighbours' counts and shares take in part of that weight.", "The remaining notes are on the crystal's structure and ground state.", "r²SCAN can choose the wrong magnetic order, or give one to a crystal that really has none."], "caution": "The crystal's structure or ground state is in some doubt; see the notes after the results.", "values": {"filled_shells": {"Zr 4d": {"electrons_per_atom": 2.7, "centre_eV": null, "lower_mark_eV": null, "upper_mark_eV": -0.2}, "B 2p": {"electrons_per_atom": 2.6, "centre_eV": -2.17, "lower_mark_eV": -3.9, "upper_mark_eV": -1.9}, "Cl 3p": {"electrons_per_atom": 5.4, "centre_eV": -4.34, "lower_mark_eV": -5.6, "upper_mark_eV": -3.1}}, "shares_within_0.3_eV_of_the_valence_band_top_percent": {"Zr 4d": 86, "Cl 3p": 11, "the rest": 3}, "shares_within_0.3_eV_of_the_conduction_band_bottom_percent": {"Zr 4d": 87, "Cl 3p": 10, "the rest": 2}, "shares_of_the_highest_filled_state_percent": {"Zr 4d": 85, "Cl 3p": 12, "the rest": 3}, "shares_of_the_lowest_empty_state_percent": {"Zr 4d": 88, "Cl 3p": 10, "the rest": 2}}, "structure": {"cell": {"a": 14.332, "b": 12.751, "c": 11.624}, "sites": [["Zr", "8f", 0, 0.1504, 0.1096], ["Zr", "16g", 0.1187, 0.0707, 0.8834], ["B", "4a", 0, 0, 0], ["Cl", "8d", 0.2519, 0, 0], ["Cl", "8e", 0.25, 0.3481, 0.25], ["Cl", "8f", 0, 0.1592, 0.7405], ["Cl", "16g", 0.1223, 0.0866, 0.2497], ["Cl", "16g", 0.1233, 0.2433, 0.992]], "relaxed_in": "r²SCAN", "starting_structure": "a measured one from the Crystallography Open Database"}, "ground_state": {"method": "r²SCAN", "program": "our DFT code", "energy_above_hull_meV_per_atom": 0, "magnetic_order": "antiferromagnetic"}, "notes_on_the_results": {"notes": ["Part of Zr 4d lies far down, among the s bands, which pull its lower mark down to −9.5 eV, and can pull its centre too, which comes out at −3.36 eV, so neither is given as a value.", "The remaining notes are on the crystal's structure and ground state.", "Each spin is spread over several atoms or lies between them. The spin density's absolute value adds up to 1.25 μB per formula unit, and the moments within atomic spheres, without their signs, to 0.50. The state that counts as parallel spins has a net moment of 1.00 μB per formula unit.", "In r²SCAN, a gap as narrow as this crystal's is often half the real one, or less."]}, "run_times": {"this_property": ["Our DFT code, r²SCAN single point with density of states (84 atoms, 3×3×3 k-mesh, 100-point k-mesh for the density of states, spin-polarised): 13 min on 16 vCPUs (Intel Xeon)."]}}